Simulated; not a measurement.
{"formula": "Cu3Mg(OH)6Cl2", "space_group": "P-3m1", "property": "the elastic constants, and the bulk, shear and Young's moduli, in a hybrid", "method": {"name": "small strains in a hybrid, starting from the crystal as relaxed in HSEsol", "program": "dft", "run_in": "HSEsol", "as_run": ["The DFT code strained the relaxed crystal in HSEsol. Its stresses aren't corrected for its coarse k-mesh, since we make no such correction for a magnetic insulator."], "by_quantity": ["bulk modulus: HSEsol, Hill's mean"], "in_general": "The crystal is strained slightly along each independent direction, in the hybrid that relaxed it and its own magnetic order. Each cell's atoms are relaxed on a coarse k-mesh, and r²SCAN's change of stress on a fine one corrects for that, except in a magnetic or correlated insulator, or where a strain nearly closes r²SCAN's gap. The moduli are Hill's means at 0 K. The DFT code relaxes the crystal and each strained cell's atoms, and gives the stresses. Our own scripts combine them and fit the constants."}, "notes": ["The DFT code strained the relaxed crystal in HSEsol. Its stresses aren't corrected for its coarse k-mesh, since we make no such correction for a magnetic insulator."], "values": {"bulk_modulus_in_GPa": 50, "shear_modulus_in_GPa": 30, "Young's_modulus_in_GPa": 74}, "structure": {"cell": {"a": 6.193, "c": 5.698}, "sites": [["Cu", "3e", 0.5, 0, 0], ["Mg", "1a", 0, 0, 0], ["O", "6i", 0.1767, 0.8233, 0.1558], ["H", "6i", 0.2009, 0.7991, 0.3202], ["Cl", "2d", "1/3", "2/3", 0.6275]], "relaxed_in": "HSEsol", "starting_structure": "a measured one from the Crystallography Open Database"}, "notes_on_the_results": {"notes": ["Elastic constants in GPa (atoms relaxed under strains of about 1%, x along a and y in the plane of a and b): C₁₁ = 118, C₁₂ = 38.3, C₁₃ = 23.1, C₃₃ = 69.4, C₄₄ = 21.0, C₁₄ = −0.1.", "A polycrystal, by Hill's mean: bulk modulus 50.5 GPa, shear modulus 29.6 GPa, Young's modulus 74.3 GPa, Poisson's ratio 0.25."]}, "run_times": {"this_calculation": ["HSEsol relaxation in a fixed cell for the elastic constants, 5 runs (18 atoms, 36 k-points, spin-polarised): from 2.5 min (2 steps) to 9.5 min (7 steps) on 16 vCPUs, summing to 28 min."]}}